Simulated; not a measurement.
{"formula": "LiV2F10·2H2O", "space_group": "P1", "property": "band gap", "method": {"name": "HSE06, without phonons or spin–orbit coupling", "program": "dft", "known_error": "In our tests on seven magnetic oxides of Ti or V, HSE06's gap was 0.9 to 2.2 eV wider than the measured one."}, "notes": ["The least direct gap is taken within one spin.", "HSE06 can hold up moments and open a false gap in a compound that is really a metal, as many with one d electron or a mixed valence are.", "Coordinates of k are in the reciprocal axes of the conventional cell.", "The remaining notes are on the crystal's structure and ground state.", "r²SCAN+U+rVV10 can choose the wrong magnetic order, or give one to a crystal that really has none.", "A U can give moments to a compound with one d electron that really has none, as it does the metal SrVO₃, and VO₂, whose ions really pair."], "caution": "The crystal's structure or ground state is in some doubt; see the notes after the results.", "structure": {"cell": {"a": 5.43, "b": 4.984, "c": 7.625, "alpha": 81.4, "beta": 82.36, "gamma": 75.69}, "sites": [["Li", "1a", -0.0848, 0.0501, -0.012], ["V", "1a", 0.4525, 0.941, 0.784], ["V", "1a", 0.9991, 0.4469, 0.2866], ["O", "1a", 0.6306, 0.6729, 0.3377], ["O", "1a", 0.768, 0.6477, 0.7215], ["H", "1a", 0.5432, 0.7314, 0.2289], ["H", "1a", 0.5938, 0.8298, 0.4084], ["H", "1a", 0.752, 0.4537, 0.7527], ["H", "1a", 0.9432, 0.6598, 0.7311], ["F", "1a", -0.0185, 0.6722, 0.077], ["F", "1a", 0.0878, 0.7016, 0.3791], ["F", "1a", 0.1672, 0.1991, 0.8571], ["F", "1a", 0.2989, 0.2607, 0.2207], ["F", "1a", 0.251, 0.7267, 0.7328], ["F", "1a", 0.4664, 0.7806, 0.0138], ["F", "1a", 0.4838, 1.0868, 0.556], ["F", "1a", 0.6718, 0.1587, 0.8358], ["F", "1a", 0.836, 0.2398, 0.1902], ["F", "1a", 0.9606, 0.2525, 0.4904]], "relaxed_in": "r²SCAN+U+rVV10 (U = 1 eV on V)", "starting_structure": "a calculated one from the Materials Project"}, "values": {"band_gap_eV": 1.97, "gap_type": "indirect", "valence_top_at": "zone-boundary point k = (0.5, 0.5, 0.5)", "conduction_bottom_at": "zone-boundary point k = (0, 0.5, 0.5)", "least_direct_gap_eV": 2.02, "least_direct_gap_at": "zone-boundary point k = (0.5, 0.5, 0)", "sizes_of_the_largest_moments_within_atomic_spheres_μB": {"V": 0.76}}, "ground_state": {"method": "r²SCAN+U+rVV10", "program": "dft", "energy_above_hull_meV_per_atom": 33, "band_gap_eV": 0.31, "magnetic_order": "ferromagnetic", "kind_of_order_is_decided_in_this_method": false}, "notes_on_the_results": {"notes": ["Both edges belong to the majority spin.", "The remaining notes are on the crystal's structure and ground state.", "The crystal's relaxation moved far from the starting structure.", "The magnetic order is undecided, since the lowest states are too close to rank with confidence.", "The gap depends on the order: in r²SCAN+U+rVV10 and on the same k-points, another state, with opposed spins and no net moment, has a gap that is 0.08 eV wider."]}, "run_times": {"this_property": ["HSE06 single point with band energies (19 atoms, 48 k-points, bands at 6 k-points, spin-polarised): 50 s on 16 vCPUs (AMD EPYC)."]}}